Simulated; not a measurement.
{"formula": "ScGeSbO6", "space_group": "P4_2nm", "property": "piezoelectric response", "method": {"name": "r²SCAN, from the Berry phases and stresses of strained cells, the Born charges and the vibrations at Γ, at 0 K", "program": "dft", "known_error": "In our tests of r²SCAN on three crystals like wurtzite, d₃₃ was 2 to 20% from the measured one, and a soft crystal's coefficients, or those whose electrons' and atoms' parts largely cancel, can be much further off."}, "notes": ["The coefficients are the independent ones of one domain, in Voigt's notation, with x along a and y in the plane of a and b. e is for a held strain, and d for a free crystal. Both change sign in the inverted crystal.", "The values leave out spin–orbit coupling.", "The remaining notes are on the crystal's structure and ground state.", "The gap in r²SCAN is typically 20 to 30% too narrow, by our tests."], "caution": "Some of these results are doubtful; see the notes after them.", "structure": {"cell": {"a": 4.631, "c": 9.16}, "sites": [["Sc", "2a", 0, 0, 0], ["Ge", "2a", 0, 0, 0.332], ["Sb", "2a", 0, 0, 0.6668], ["O", "4c", 0.184, 0.184, 0.4934], ["O", "4c", 0.1955, 0.1955, 0.1784], ["O", "4c", 0.2069, 0.2069, 0.8257]], "relaxed_in": "r²SCAN", "starting_structure": "a calculated one from the Alexandria database"}, "values": {"largest_longitudinal_e_C_per_m2": 0.11, "largest_longitudinal_d_pC_per_N": 0.5, "largest_shear_d_pC_per_N": 1.1, "size_of_hydrostatic_d_pC_per_N": 0.2, "largest_longitudinal_g_mV_m_per_N": 3.7, "largest_thickness_coupling_k2_percent": 0.0, "largest_shear_thickness_coupling_k2_percent": 0.1, "largest_clamped_film_e31f_C_per_m2": 0.15, "largest_harvesting_figure_GPa": 0.18, "e_C_per_m2": {"e15": 0.13, "e31": 0.05, "e33": -0.01}, "d_pC_per_N": {"d15": 1.1, "d31": 0.1, "d33": -0.1}, "elastic_constants_GPa": {"C11": 285, "C12": 177, "C13": 145, "C33": 462, "C44": 112, "C66": 217}}, "ground_state": {"method": "r²SCAN", "program": "dft", "energy_above_hull_meV_per_atom": 48, "magnetic_order": "none"}, "notes_on_the_results": {"notes": ["The longitudinal e is largest in size along any direction 56° from c, at +0.11 C/m². Of that, +0.01 comes from the electrons with the atoms held, and +0.10 from the atoms' shifts, to which the vibration at 243 cm⁻¹ (51% O and 35% Sc, by kinetic energy) gives +0.12.", "A plate's most nearly longitudinal thickness vibration has a coupling k² of under 0.1%, however the plate is cut. A shear thickness vibration's k² is up to 0.1%, with the normal along any direction normal to c. Its motion is along (x, y, z) = (0.00, 0.00, 1.00) if the normal lies along x, with an e of 0.13 C/m² in size and a stiffness at zero field of 112 GPa. The static permittivity along that normal is 14.9.", "In a film that its substrate holds in the plane, the transverse coefficient e₃₁,f, which is the charge on its faces for a stretch in the plane, is up to 0.15 C/m² in size, with the film's normal along any direction 60° from c. With that normal, e₃₁,f is −0.15 C/m² for a stretch along (x, y, z) = (−0.50, 0.00, 0.87) if the normal lies between x and z, against −0.03 for one across that. Of the −0.15, 0.00 comes from the electrons with the atoms held, and −0.15 from the atoms' shifts, to which the vibration at 243 cm⁻¹ (51% O and 35% Sc, by kinetic energy) gives −0.18. The harvesting figure e₃₁,f²/ε is up to 0.18 GPa, with the normal along (x, y, z) = (0.61, 0.61, 0.52), where the film's relative permittivity is 14.2.", "In size, the largest longitudinal d is 0.5 pC/N, along any direction 56° from c. The largest voltage coefficient g of a plate with electrodes on its faces, which is d over the free crystal's permittivity, both along its normal, is 3.7 mV m/N, along any direction 55° from c. The largest shear coefficient of any cut is 1.1 pC/N in size, with the field along any direction normal to c, and the shear in a plane that contains the field. The hydrostatic coefficient, which is the polarisation that an equal pressure on all sides gives, is 0.2 pC/N in size. For a field along the polar axis, in whichever sense gives the larger result, the least of the three principal strain coefficients is −0.1 pC/N. That is no further from zero than its error of 0.8 pC/N, so its sign isn't settled.", "The remaining notes are on the crystal's structure and ground state.", "The crystal lies 48 meV per atom above another structure of this formula, one from our own calculations in space group P321."]}, "run_times": {"this_property": ["r²SCAN DFPT Γ-point phonons, permittivity and Born charges with their ground state (18 atoms, 64 k-points, further k-points of its own for the field's response): 41 s on 16 vCPUs (AMD EPYC).", "r²SCAN single point with Berry-phase polarisation, 5 runs (18 atoms, 108 k-points): 25 to 42 s each on 4 vCPUs (Intel Xeon), summing to 2.8 min.", "Together these used 22 vCPU-minutes."]}}